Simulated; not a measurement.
{"step": "Al(iPr-amd)Cl2* → Al(iPr-amd)Cl* + Cl*", "abbreviations": {"iPr-amd": "N,N'-diisopropylacetamidinate, C8H17N2"}, "face": "NiAl(110)", "about": "Part of a network of reactions for the thermal atomic layer deposition of NiAl on itself. The slab was cut from the crystal at rev-vdW-DF2's lattice (a = 2.881 Å), and is 6.2 Å thick, with its lowest 50% of atoms held and Al and Ni outermost. In rev-vdW-DF2 it had the lowest surface energy of 8 endings of 5 low-index faces that aren't polar, each in its smallest cell, at chemical potentials midway between those of the film's equilibria with its two neighbouring solids. In rev-vdW-DF2's tests of this slab with Cl, CO and an adatom, a finer k-mesh than the energies' moved an energy of adsorption by up to 0.02 eV (1.2%), a wider cell (where the site was the same) by 0.01 eV (1.1%), and more held layers by 0.04 eV (2.9%), where the percentages are of those energies' mean size.", "method": "Plane-wave PAW DFT in our DFT code. rev-vdW-DF2 made the structures and vibrations, from starts that learned potentials proposed, and r²SCAN+rVV10, optB88-vdW and RPBE are single points on those structures. optB88-vdW is close kin to rev-vdW-DF2, so their agreement shows little, and RPBE has no dispersion, so it binds large fragments too weakly. A star marks what is adsorbed. Each fragment is alone in its cell on a clean face, where a film that grows is crowded and rough. Energies are electronic, with no zero-point energy unless they say so. The slab is Al56Ni56, with its lowest 56 atoms held, in a cell of 1.64 nm² by 25 Å, with a dipole correction. Its k-mesh is 2×2 shifted for structures and 3×3 for energies, which are extrapolated from a Gaussian smearing of 0.2 eV. Each energy had a search for lower electronic states. rev-vdW-DF2's also tested for a magnet, and the other methods have spin only where it found one. Wavenumbers are with the slab held still, so by the reduced mass the stretch of a bond to one of its atoms is too low, by up to about half where that atom is much the lighter. Reactants and products are each at their lowest found, and apart, from runs that aren't among those timed here. Free molecules and solids were relaxed in rev-vdW-DF2 too, in cells and meshes of their own, and each method has one cutoff for them and the slab. Atoms count as bonded within 1.22 times the sum of their covalent radii plus 0.1 Å, and hollows of different stacking aren't told apart.", "search": "The learned potential PET-MAD began 18 scans and 40 guesses with the bonds half made, and refined the lowest, which it also tried at 24 other places. Another learned potential climbed from 32 copies of the lowest tops. DFT tried 4 of the lowest paths, and a lower one may exist. Moves between sites and conformers are taken to be faster than the step. One calculator jumped between all these structures, which is the likely cause of any warning on its trajectory's energy.", "known_errors": ["Against 15 barriers of small molecules on Ru, Rh, Ir and NiAl, derived from measurements (three are those of functionals that match molecular beams, one of them RPBE), the mean absolute error was 0.41 eV (46% of the mean size) in rev-vdW-DF2, 0.50 (55%) in r²SCAN+rVV10, 0.35 (39%) in optB88-vdW and 0.16 (18%) in RPBE. On average rev-vdW-DF2 put the 7 from the gas 0.56 eV (77%) too low, the 5 splittings on the surface 0.29 eV (31%) too low and the 3 recombinations 0.28 eV (22%) too high. In rev-vdW-DF2, 29 differences between them of over 0.2 eV (0.87 on average) were 58% off, and 86% had the right sign. So rev-vdW-DF2 missed our pass mark (0.2 eV and 25%, with differences under 50% off and 85% right in sign). RPBE met it. Trends between faces are barely tested. No measured case had a halogen, a precursor or a large ligand, or was on Mo or a silicide.", "In all 26 whole reactions that were checked against tabulated enthalpies (of metal halides, carbonyls and RuO₄), all four methods put the way from the gaseous precursor to the film too far uphill, by a mean 1.6 to 1.9 eV a molecule (47% to 57% of the mean size). Their spread doesn't show this error, and how it's shared among the steps is unknown.", "A random 162 steps were searched again on PET-MAD alone, about three times as hard and from another seed. In rev-vdW-DF2 its top was over 0.1 eV lower (about 14% of a typical barrier) in 24, and that much higher in 11. Only 10 of the lower ones were converged saddles that lead to the products, and those were at most 0.5 eV lower.", "As a test of the program alone, VASP made r²SCAN+rVV10 single points on the same structures for 1099 steps of smaller fragments without spin. Its barriers differed from our DFT code's by a mean 0.004 eV (0.6% of their mean size), and by at most 0.03."], "outcome": "The top is a saddle that was converged on DFT's forces, with a negative curvature along its mode. DFT relaxations from its two sides gave the structures before and after it. Those could stop at 0.05 eV/Å, so either may be a shelf and no true minimum.", "top_above_the_reactants_eV": {"rev-vdW-DF2": 0.11, "r²SCAN+rVV10": 0.08, "optB88-vdW": 0.12, "RPBE": 0.11, "range": "0.04 eV, 38% of their mean size (0.04 eV without RPBE)"}, "top_above_the_free_molecule_eV": {"rev-vdW-DF2": -1.07, "r²SCAN+rVV10": -1.16, "optB88-vdW": -1.21, "RPBE": 0.92, "range": "2.13 eV, 195% of their mean size (0.14 eV without RPBE)", "signs": "differ, but only by RPBE's"}, "reaction_energy_eV": {"rev-vdW-DF2": -0.03, "r²SCAN+rVV10": -0.17, "optB88-vdW": 0.05, "RPBE": -0.34, "range": "0.39 eV, 264% of their mean size (0.22 eV without RPBE)", "signs": "differ"}, "rates": {"about": "By transition-state theory, at kT/h over the highest in free energy of the top and the two sides, with no tunnelling, diffusion or count of equivalent paths. Where two fragments meet, a constant is per site, and is to be multiplied by both coverages. The adsorbate's atoms vibrate harmonically on a rigid slab, with imaginary modes and those under 50 cm⁻¹ raised to that, which understates the entropy of what is loosely bound.", "°C": [200, 300, 400], "forward": {"rev-vdW-DF2_zero_point_change_to_the_top_eV": -0.03, "rev-vdW-DF2_prefactor_over_the_top_at_300_°C_per_s": "6.5e+12", "log10_rate_constant_per_s": {"rev-vdW-DF2": [11.9, 12.1, 12.2], "r²SCAN+rVV10": [12.3, 12.4, 12.5], "optB88-vdW": [11.8, 12.0, 12.2], "RPBE": [12.0, 12.2, 12.3], "range": [0.5, 0.4, 0.3], "range_without_RPBE": [0.5, 0.4, 0.3]}}, "backward": {"rev-vdW-DF2_zero_point_change_to_the_top_eV": 0.0, "rev-vdW-DF2_prefactor_over_the_top_at_300_°C_per_s": "2.6e+11", "log10_rate_constant_per_s": {"rev-vdW-DF2": [9.8, 10.1, 10.3], "r²SCAN+rVV10": [8.7, 9.1, 9.5], "optB88-vdW": [10.6, 10.8, 10.8], "RPBE": [6.6, 7.4, 8.0], "range": [4.0, 3.4, 2.8], "range_without_RPBE": [1.9, 1.7, 1.3]}}, "from_the_gas": {"about": "Of an ideal gas that is trapped at every collision, and then either leaves or takes this step, on 15 sites a nm².", "collisions_per_site_and_s_at_10_Pa": [5200.0, 4700.0, 4400.0], "log10_chance_per_collision": {"rev-vdW-DF2": [0.0, 0.0, -0.1], "r²SCAN+rVV10": [0.0, 0.0, 0.0], "optB88-vdW": [0.0, 0.0, 0.0], "RPBE": [-17.3, -15.5, -14.1], "range": [17.3, 15.5, 14.1], "range_without_RPBE": [0.0, 0.0, 0.1]}}}, "in_rev-vdW-DF2": {"apart": {"Al(iPr-amd)Cl2*": "Al to 3 Al and 1 Ni; N to 1 Al; Cl to 1 Al (×2)", "Al(iPr-amd)Cl*": "Al to 2 Al and 1 Ni; Cl to 1 Al", "Cl*": "Cl to 1 Al and 2 Ni"}, "along_the_path": {"before": {"eV_against_the_top_on_the_structures_mesh": -0.04, "parting_Al1–Cl29_Å": 2.48, "bonded": "Al to 2 Al and 1 Ni; N to 1 Al; Cl to 1 Al (×2)"}, "top": {"eV_against_the_top_on_the_structures_mesh": 0.0, "parting_Al1–Cl29_Å": 3.1, "bonded": "Al to 2 Al and 1 Ni; N to 1 Al; Cl to 1 Al"}, "after": {"eV_against_the_top_on_the_structures_mesh": -0.08, "parting_Al1–Cl29_Å": 4.18, "bonded": "Al to 2 Al and 1 Ni; N to 1 Al; Cl to 1 Al and 1 Ni"}}, "at_the_top": {"bonds_to_the_slab_Å": {"Al1–Ni(s)": [2.35], "Al1–Al(s)": [2.91, 3.08], "N18–Al(s)": [2.12], "Cl29–Al(s)": [2.25]}, "own_bonds_Å": {"Al1–C6": 2.44, "C2–C6": 1.5, "Al1–N7": 1.99, "C6–N7": 1.31, "N7–C8": 1.47, "C8–C10": 1.52, "C8–C14": 1.53, "Al1–N18": 2.05, "C6–N18": 1.41, "N18–C19": 1.51, "C19–C21": 1.53, "C19–C25": 1.53, "Al1–Cl30": 2.18}, "bader_charge_e": -0.4, "bader_charges_e": {"Al1": 2.16, "C2": 0.01, "C6": 0.94, "N7": -1.33, "C8": 0.35, "C10": 0.01, "C14": 0.03, "N18": -1.43, "C19": 0.3, "C21": 0.0, "C25": 0.01, "Cl29": -0.81, "Cl30": -0.82}, "work_function_eV": {"clean": 4.87, "with_it": 4.06}, "d_band_centre_of_the_bonded_atoms_when_clean_eV": -1.54, "largest_move_of_a_slab_atom_Å": 0.33, "wavenumbers_cm-1": "31i 34 44 52 72 76 80 91 93 109 123 132 149 155 168 197 214 216 224 229 250 259 261 283 299 376 379 410 432 461 478 510 528 625 655 762 821 867 898 906 912 919 935 965 1013 1040 1094 1109 1119 1144 1151 1160 1238 1293 1309 1337 1341 1348 1348 1352 1369 1369 1401 1413 1424 1430 1435 1436 1443 1448 1452 1455 1549 2871 2898 2933 2937 2937 2946 2951 2982 3000 3000 3012 3014 3019 3022 3040 3043 3049", "structure_Å": "Al1 0.00 0.00 2.13; C2 -1.72 3.19 3.62; H3 -0.98 4.00 3.63; H4 -2.14 3.10 4.64; H5 -2.53 3.46 2.93; C6 -1.11 1.90 3.18; N7 0.13 1.53 3.38; C8 1.07 2.28 4.25; H9 0.48 3.03 4.80; C10 2.14 3.01 3.44; H11 1.68 3.77 2.78; H12 2.71 2.31 2.82; H13 2.83 3.52 4.12; C14 1.66 1.30 5.26; H15 0.86 0.80 5.83; H16 2.30 1.84 5.96; H17 2.26 0.53 4.76; N18 -1.80 0.93 2.43; C19 -3.01 0.35 3.12; H20 -3.26 -0.52 2.47; C21 -4.22 1.27 3.18; H22 -5.13 0.68 3.38; H23 -4.13 2.02 3.99; H24 -4.38 1.81 2.23; C25 -2.68 -0.18 4.51; H26 -2.43 0.64 5.20; H27 -1.85 -0.90 4.50; H28 -3.57 -0.69 4.92; Cl29 3.06 -0.42 2.38; Cl30 0.03 -1.95 3.10; Al(s) -1.96 1.19 0.33; Al(s) 0.41 -2.20 0.01; Ni(s) 0.37 0.29 -0.18; Al(s) 2.75 -0.51 0.15"}}, "notes": ["Whatever has over nine atoms other than H is in a wider cell than the rest. Each energy is taken against its own cell's clean slab.", "In RPBE the reactant lies above the free molecule at this structure, so that method's rates here mean little.", "No barrier was sought between the gas and its adsorbed state."], "run_times": ["a search for a fragment's poses with the learned potential PET-MAD (142 atoms): 1,604 s on 16 vCPUs (Intel Xeon).", "a search for a step's saddles with the learned potential PET-MAD (142 atoms): 1,597 s on 16 vCPUs (AMD EPYC).", "rev-vdW-DF2 search for a saddle and its ends in our DFT code, with the learned potential PET-MAD choosing the steps, 2 runs (142 atoms): 327 to 1,409 s each on 16 vCPUs (AMD EPYC).", "rev-vdW-DF2 relaxation of a slab in our DFT code (112 atoms): 39 s on 16 vCPUs (AMD EPYC).", "rev-vdW-DF2 single point on a slab in our DFT code, with a search for lower electronic states, 3 runs (112 to 142 atoms): 30 to 482 s each on 16 vCPUs (AMD EPYC).", "r²SCAN+rVV10 single point on a slab in our DFT code, with a search for lower electronic states, 2 runs (112 to 142 atoms): 181 to 268 s each on 16 vCPUs (AMD EPYC).", "optB88-vdW single point on a slab in our DFT code, with a search for lower electronic states, 2 runs (112 to 142 atoms): 49 to 131 s each on 16 vCPUs (AMD EPYC, Intel Xeon).", "RPBE single point on a slab in our DFT code, with a search for lower electronic states, 2 runs (112 to 142 atoms): 39 to 69 s each on 16 vCPUs (AMD EPYC).", "searches for saddles and their ends with a learned potential, and not DFT (142 atoms): 21 s on one shared H100.", "rev-vdW-DF2 force constants of an adsorbate by finite differences in our DFT code, 5 runs (142 atoms): 995 to 3,590 s each on 16 vCPUs (AMD EPYC, Intel Xeon)."]}